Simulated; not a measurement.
{"formula": "GaAl3N4", "space_group": "Pmn2_1", "property": "vacancy", "of": {"defect": "N vacancy", "site": ["N", "4b", 0.2444, 0.6631, 0.3758], "charge": 0}, "method": {"name": "r²SCAN supercell, relaxed in a fixed cell", "program": "dft", "known_error": "In 25 pure metals the vacancy's energy was 0.3 eV from the measured one on average and up to 1.1 eV off, and five vacancies other than O's in compounds with a gap were 0.2 to 1.1 eV too low; no alloy or metallic compound was checked, and of magnetic compounds only two oxides, whose O vacancies were 0.3 and 0.9 eV too high."}, "notes": ["It is in a supercell of 128 atoms that repeats every 11.9 Å.", "In the compound the chemical potential of N is at most its element's, and wherever it is lower, the vacancy costs less by as much.", "Only the neutral defect was calculated, though in a crystal with a gap a charged one may cost less.", "An element's sites are numbered in the order in which the structure lists them.", "The remaining notes are on the crystal's structure and ground state.", "The gap in r²SCAN is typically 20 to 30% too narrow, by our tests."], "values": {"formation_energy_with_its_atom_put_in_its_element_eV": 5.75, "the_same_with_no_atom_moved_eV": 5.95, "element_as": "N₂ molecules", "change_of_net_moment_muB": 1.0}, "structure": {"cell": {"a": 6.248, "b": 5.41, "c": 5.039}, "sites": [["Ga", "2a", 0, 0.1661, 0], ["Al", "2a", 0, 0.8314, 0.4996], ["Al", "4b", 0.2499, 0.3339, 0.4995], ["N", "2a", 0, 0.1651, 0.3899], ["N", "2a", 0, 0.8248, 0.876], ["N", "4b", 0.2444, 0.6631, 0.3758]], "relaxed_in": "r²SCAN", "starting_structure": "a calculated one from the Alexandria database"}, "ground_state": {"method": "r²SCAN", "program": "dft", "energy_above_hull_meV_per_atom": 2, "magnetic_order": "none"}, "notes_on_the_results": {"notes": ["Of the sites that DFT relaxed, the cheapest is N3.", "Relaxing moves the nearest atoms: 3 Al by 0.03 Å inwards on average; 1 Ga by 0.06 Å inwards.", "The crystal's gap in r²SCAN is 4.18 eV, and the vacancy leaves 1.0 electrons in it, about 3.0 eV above the valence band. Further filled levels lie up to about 0.3 eV above the valence band.", "A learned potential (PET-OMat) gave DFT its first guesses, and found no other low minimum by pushing the atoms around this vacancy. Also relaxed: N2, 0.05 eV higher (its largest move is N's 0.09 Å and its highest filled level lies about 3.0 eV above the valence band); N1, 0.10 eV higher (its largest move is Al's 0.07 Å and its highest filled level lies about 3.1 eV above the valence band)."]}, "run_times": {"this_property": ["The learned potential PET-OMat, relaxations of a supercell with a vacancy (127 atoms, 3 defect positions): 70 s on 16 vCPUs (Intel Xeon).", "r²SCAN relaxation in a fixed cell, 7 runs (4 k-points): from 30 s (127 atoms, 6 steps) to 95 s (127 atoms, spin-polarised, 8 steps) on 16 vCPUs (AMD EPYC), summing to 6.2 min.", "r²SCAN single point, 12 runs (127 atoms, spin-polarised): from 34 s (4 k-points) to 1.9 min (16 k-points) on 16 vCPUs (AMD EPYC), summing to 11 min.", "r²SCAN single point, 2 runs (16 atoms): 9 s (32 k-points) and 12 s (128 k-points) on 4 vCPUs (AMD EPYC).", "Together these used 5.0 vCPU-hours.", "Its runs, timed or not, include those on the perfect crystal, but not any shared ones behind its element's energy."]}}